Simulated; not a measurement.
{"layers_of": "NH2", "formula": "H2N", "series": "Only the coverage changes.", "face": "Rh(100)", "about": "Part of a network of reactions for the thermal atomic layer deposition of Rh on itself. The slab was cut from the crystal at rev-vdW-DF2's lattice (a = 3.811 Å), and is 7.6 Å thick, with its lowest 60% of atoms held. In rev-vdW-DF2 its surface energy is 14% above that of the lowest face that was tried, (111). In rev-vdW-DF2's tests of this slab with Cl, CO and an adatom, a finer k-mesh than the energies' moved an energy of adsorption by up to 0.01 eV (0.6%), a wider cell (where the site was the same) by 0.007 eV (0.4%), and more held layers by 0.02 eV (1.1%), where the percentages are of those energies' mean size.", "method": "Plane-wave PAW DFT in our DFT code. rev-vdW-DF2 made the structures and vibrations, from starts that learned potentials proposed, and r²SCAN+rVV10, optB88-vdW and RPBE are single points on those structures. optB88-vdW is close kin to rev-vdW-DF2, so their agreement shows little. RPBE has no dispersion, so it binds large fragments too weakly, to the slab and to each other. A star marks what is adsorbed. Energies are electronic, with no zero-point energy unless they say so. PET-MAD ran with D3 dispersion. The slab is Rh80, with its lowest 48 atoms held, in a cell of 1.16 nm² by 22.5 Å, with a dipole correction. Its k-mesh is 2×2 shifted for structures and 3×3 for energies, which are extrapolated from a Gaussian smearing of 0.2 eV. Each energy had a search for lower electronic states. rev-vdW-DF2's also tested for a magnet, and the other methods have spin only where it found one. Each layer is the lowest that was found with every copy whole and touching the slab, and with no atom of the slab over about 1.8 Å from its site. It has to repeat with the cell, so an order that doesn't fit is missed. Copies may not come within bonding distance, of about 1.25 single bonds, except by metal, Si or B atoms, or as bare P. Nothing here tests a layer against breaking up, or against a compound of the film.", "known_errors": ["Against 9 binding energies of H, O and small molecules on Ru, Rh and Ir, derived from measurements, the mean absolute error was 0.33 eV (29% of the mean size) in rev-vdW-DF2, 0.49 (43%) in r²SCAN+rVV10, 0.33 (29%) in optB88-vdW and 0.29 (25%) in RPBE. In rev-vdW-DF2, all of them were too strong. RPBE's error is mostly that of NH₃ and two alkanes, which it binds too weakly or not at all. In rev-vdW-DF2, 7 differences between them of over 0.2 eV (0.61 on average) were 25% off, and 100% had the right sign. So rev-vdW-DF2 missed our pass mark (0.2 eV and 25%, with differences under 50% off and 85% right in sign). Trends between faces are barely tested. No measured case had a halogen, a precursor or a large ligand, or was on Mo or a compound.", "Against the 7 densest layers seen in vacuum on Ru and Rh, the mean absolute error was 0.10 of a layer (17% of the mean size) in rev-vdW-DF2, 0.14 (23%) in r²SCAN+rVV10, 0.10 (17%) in optB88-vdW and 0.08 (14%) in RPBE. Ours end where one more molecule binds by under 30 kT, partly at assumed temperatures, and Cl's and Br's were 56% and 31% too dense in rev-vdW-DF2, though slow sticking may limit the measured ones. Against 2 measured falls of binding with coverage on Ru, the mean absolute error was 0.18 eV (41% of the mean size) in rev-vdW-DF2, 0.15 (34%) in r²SCAN+rVV10, 0.18 (40%) in optB88-vdW and 0.07 (16%) in RPBE. So rev-vdW-DF2 met our pass mark (20% in the layers, and 0.2 eV and 50% in the falls). No measured case was of a large ligand, or on Mo or a compound.", "For 42 random fragments and faces, a search twice as long from another seed differed by 0.010 eV a copy on average over 216 counts (4% of their mean change with coverage), and 0.24 at worst, where no atom of the slab had moved by over 0.8 Å. Where one had, it was 0.037 eV a copy on average over 69 counts (11% of their mean change with coverage), and 0.23 at worst.", "In 54 random cases with no spin in the narrower cells, VASP's r²SCAN+rVV10 gave the changes in a copy's mean energy with coverage within 0.011 eV of this program's on average (2.4% of their mean size), and 0.05 eV at worst."], "search": "At each count the learned potential PET-MAD began 64 to 96 relaxations, of ordered and random arrangements and of changes to the lowest. Another learned potential also ranked the lowest, with short anneals. DFT relaxed up to 4 of each count, and a lower one may exist.", "reaction": "NH3(g) → NH2* + 0.5 H2(g)", "how_to_read": "A further copy's energy is the mean for those added since the row before. Structures have z from the clean slab's highest atom. Distances between copies leave out H. Only the last listed copy vibrates, with everything else still, and it needn't be a typical one.", "clean_face_in_rev-vdW-DF2": {"sides_Å": [[10.78, 0.0], [0.0, 10.78]], "repeats_of_its_smallest_cell": 16, "work_function_eV": 5.37, "highest_atoms_Å": "Rh 1.35 1.35 -1.82; Rh 1.35 4.04 -1.82; Rh 1.35 6.74 -1.82; Rh 1.35 9.43 -1.82; Rh 4.04 1.35 -1.82; Rh 4.04 4.04 -1.82; Rh 4.04 6.74 -1.82; Rh 4.04 9.43 -1.82; Rh 6.74 1.35 -1.82; Rh 6.74 4.04 -1.82; Rh 6.74 6.74 -1.82; Rh 6.74 9.43 -1.82; Rh 9.43 1.35 -1.82; Rh 9.43 4.04 -1.82; Rh 9.43 6.74 -1.82; Rh 9.43 9.43 -1.82; Rh 0.00 0.00 0.00; Rh 0.00 2.70 0.00; Rh 0.00 5.39 0.00; Rh 0.00 8.09 0.00; Rh 2.70 0.00 0.00; Rh 2.70 2.70 0.00; Rh 2.70 5.39 0.00; Rh 2.70 8.09 0.00; Rh 5.39 0.00 0.00; Rh 5.39 2.70 0.00; Rh 5.39 5.39 0.00; Rh 5.39 8.09 0.00; Rh 8.09 0.00 0.00; Rh 8.09 2.69 0.00; Rh 8.08 5.39 0.00; Rh 8.09 8.09 0.00"}, "layers": [{"copies": 1, "per_nm²": 0.9, "each_further_copy_eV": {"rev-vdW-DF2": -0.82, "r²SCAN+rVV10": -0.92, "optB88-vdW": -0.83, "RPBE": -0.26, "range": "0.66 eV, 93% of their mean size (0.10 eV without RPBE)", "signs": "agree"}, "in_rev-vdW-DF2": {"copies_by_their_bonds": {"N to 2 Rh": 1}, "bonds_to_the_slab_Å": {"N–Rh": "2.05"}, "mean_bader_charge_e": -0.23, "work_function_eV": 4.99, "largest_move_of_a_slab_atom_Å": 0.11, "the_last_copy's_wavenumbers_cm-1": "134 366 474 622 706 747 1467 3342 3436", "structure_Å": "N 4.04 8.08 1.62; H 4.04 8.91 2.21; H 4.04 7.24 2.20"}}, {"copies": 4, "per_nm²": 3.4, "each_further_copy_eV": {"rev-vdW-DF2": -0.75, "r²SCAN+rVV10": -0.87, "optB88-vdW": -0.75, "RPBE": -0.19, "range": "0.68 eV, 106% of their mean size (0.12 eV without RPBE)", "signs": "agree"}, "mean_of_all_copies_eV": {"rev-vdW-DF2": -0.77, "r²SCAN+rVV10": -0.88, "optB88-vdW": -0.77, "RPBE": -0.21}, "in_rev-vdW-DF2": {"copies_by_their_bonds": {"N to 2 Rh": 4}, "bonds_to_the_slab_Å": {"N–Rh": "2.05"}, "to_the_nearest_other_copy_Å": "5.39", "mean_bader_charge_e": -0.26, "work_function_eV": 3.97, "largest_move_of_a_slab_atom_Å": 0.1, "the_last_copy's_wavenumbers_cm-1": "133 367 468 614 707 722 1455 3340 3439", "structure_Å": "N 4.04 8.09 1.61; H 4.04 8.93 2.20; H 4.04 7.25 2.20; N 6.74 2.70 1.61; H 6.74 1.86 2.20; H 6.74 3.54 2.20; N 9.43 8.09 1.61; H 9.43 8.93 2.20; H 9.43 7.25 2.20; N 1.35 2.70 1.61; H 1.35 1.85 2.20; H 1.35 3.54 2.20"}}, {"copies": 6, "per_nm²": 5.2, "each_further_copy_eV": {"rev-vdW-DF2": -0.65, "r²SCAN+rVV10": -0.75, "optB88-vdW": -0.65, "RPBE": -0.06, "range": "0.69 eV, 131% of their mean size (0.10 eV without RPBE)", "signs": "agree"}, "mean_of_all_copies_eV": {"rev-vdW-DF2": -0.73, "r²SCAN+rVV10": -0.84, "optB88-vdW": -0.73, "RPBE": -0.16}, "in_rev-vdW-DF2": {"copies_by_their_bonds": {"N to 2 Rh": 6}, "bonds_to_the_slab_Å": {"N–Rh": "2.06"}, "to_the_nearest_other_copy_Å": "3.81 to 4.26", "mean_bader_charge_e": -0.28, "work_function_eV": 3.48, "largest_move_of_a_slab_atom_Å": 0.09, "the_last_copy's_wavenumbers_cm-1": "149 359 460 616 704 725 1444 3332 3437", "structure_Å": "N 10.78 6.74 1.61; H 11.62 6.72 2.19; H 9.94 6.75 2.19; N 5.39 6.74 1.61; H 6.23 6.72 2.19; H 4.55 6.75 2.19; N 4.04 2.70 1.61; H 4.05 3.53 2.21; H 4.04 1.84 2.18; N 9.43 2.70 1.61; H 9.44 3.53 2.21; H 9.43 1.84 2.18; N 6.74 10.78 1.61; H 6.74 11.63 2.18; H 6.73 9.95 2.21; N 1.35 10.78 1.61; H 1.35 11.63 2.18; H 1.34 9.95 2.21"}}, {"copies": 8, "per_nm²": 6.9, "each_further_copy_eV": {"rev-vdW-DF2": -0.6, "r²SCAN+rVV10": -0.7, "optB88-vdW": -0.6, "RPBE": 0.01, "range": "0.71 eV, 149% of their mean size (0.10 eV without RPBE)", "signs": "too near zero to tell"}, "mean_of_all_copies_eV": {"rev-vdW-DF2": -0.69, "r²SCAN+rVV10": -0.8, "optB88-vdW": -0.7, "RPBE": -0.12}, "in_rev-vdW-DF2": {"copies_by_their_bonds": {"N to 2 Rh": 8}, "bonds_to_the_slab_Å": {"N–Rh": "2.07"}, "to_the_nearest_other_copy_Å": "3.81", "mean_bader_charge_e": -0.31, "work_function_eV": 3.06, "largest_move_of_a_slab_atom_Å": 0.05, "the_last_copy's_wavenumbers_cm-1": "152 351 454 610 693 729 1434 3329 3433", "structure_Å": "N 5.39 9.43 1.61; H 4.55 9.41 2.19; H 6.23 9.45 2.19; N 6.74 5.39 1.61; H 6.72 4.55 2.19; H 6.76 6.23 2.19; N 4.04 2.70 1.61; H 4.02 1.85 2.19; H 4.06 3.54 2.19; N 1.35 10.78 1.61; H 1.36 11.62 2.19; H 1.33 9.94 2.19; N 9.43 8.09 1.61; H 9.41 7.24 2.19; H 9.45 8.93 2.19; N 8.08 1.35 1.61; H 7.24 1.33 2.19; H 8.93 1.36 2.19; N 2.69 6.74 1.61; H 1.85 6.72 2.19; H 3.54 6.76 2.19; N 0.00 4.04 1.61; H 0.84 4.06 2.19; H -0.85 4.02 2.19"}}, {"copies": 10, "per_nm²": 8.6, "each_further_copy_eV": {"rev-vdW-DF2": 0.21, "r²SCAN+rVV10": 0.08, "optB88-vdW": 0.2, "RPBE": 0.9, "range": "0.82 eV, 236% of their mean size (0.13 eV without RPBE)", "signs": "agree"}, "mean_of_all_copies_eV": {"rev-vdW-DF2": -0.51, "r²SCAN+rVV10": -0.63, "optB88-vdW": -0.52, "RPBE": 0.09}, "in_rev-vdW-DF2": {"copies_by_their_bonds": {"N to 2 Rh": 10}, "bonds_to_the_slab_Å": {"N–Rh": "2.03 to 2.08"}, "to_the_nearest_other_copy_Å": "2.90 to 3.78", "mean_bader_charge_e": -0.32, "work_function_eV": 2.71, "largest_move_of_a_slab_atom_Å": 0.24, "the_last_copy's_wavenumbers_cm-1": "209 360 454 602 685 730 1458 3288 3378", "structure_Å": "N 2.70 1.37 1.62; H 1.85 1.38 2.20; H 3.54 1.36 2.20; N 10.78 4.02 1.62; H 11.62 4.01 2.20; H 9.93 4.03 2.20; N 6.89 5.72 1.64; H 6.92 5.14 2.48; H 6.89 6.70 1.93; N 4.24 8.27 1.63; H 4.22 9.20 2.06; H 4.26 7.56 2.36; N 6.74 2.70 1.58; H 6.68 3.52 2.18; H 6.80 1.87 2.18; N 1.35 8.09 1.71; H 1.34 7.24 2.29; H 1.35 8.93 2.29; N 9.59 0.26 1.66; H 9.58 1.21 2.04; H 9.65 -0.41 2.43; N 9.23 7.90 1.63; H 9.21 8.61 2.36; H 9.25 6.97 2.06; N 6.59 10.45 1.64; H 6.59 9.47 1.93; H 6.55 11.03 2.48; N 3.89 5.13 1.66; H 3.82 5.80 2.43; H 3.90 4.18 2.04"}}, {"copies": 12, "per_nm²": 10.3, "each_further_copy_eV": {"rev-vdW-DF2": 0.48, "r²SCAN+rVV10": 0.36, "optB88-vdW": 0.46, "RPBE": 1.18, "range": "0.82 eV, 132% of their mean size (0.12 eV without RPBE)", "signs": "agree"}, "mean_of_all_copies_eV": {"rev-vdW-DF2": -0.35, "r²SCAN+rVV10": -0.46, "optB88-vdW": -0.36, "RPBE": 0.27}, "in_rev-vdW-DF2": {"copies_by_their_bonds": {"N to 2 Rh": 11, "N to 1 Rh": 1}, "bonds_to_the_slab_Å": {"N–Rh": "2.02 to 2.10"}, "to_the_nearest_other_copy_Å": "2.80 to 3.05", "mean_bader_charge_e": -0.32, "work_function_eV": 2.73, "largest_move_of_a_slab_atom_Å": 0.24, "the_last_copy_is_bonded": "N to 2 Rh", "the_last_copy's_wavenumbers_cm-1": "291 352 472 561 665 708 1461 3375 3455", "structure_Å": "N 6.75 5.60 1.68; H 6.77 6.53 2.13; H 6.77 4.86 2.40; N 3.79 5.15 1.62; H 3.72 4.20 1.99; H 3.67 5.81 2.39; N 4.03 11.13 1.66; H 4.27 12.08 2.02; H 3.93 10.51 2.48; N 6.90 -0.15 1.62; H 6.81 0.60 2.31; H 6.90 -1.07 2.08; N 9.24 8.40 1.62; H 9.26 9.37 1.95; H 9.18 7.78 2.44; N 1.35 7.67 1.68; H 1.39 8.21 2.56; H 1.34 6.67 1.92; N 9.66 5.36 1.62; H 9.72 6.17 2.23; H 9.74 4.52 2.20; N 5.54 2.65 2.13; H 6.53 2.48 2.37; H 5.34 3.57 2.53; N 1.13 -0.05 1.63; H 1.05 0.75 2.27; H 1.10 -0.90 2.18; N 9.26 2.35 1.64; H 9.27 1.37 1.95; H 9.17 2.95 2.47; N 1.51 2.98 1.63; H 1.49 3.94 1.98; H 1.64 2.34 2.43; N 4.28 8.11 1.63; H 4.38 7.31 2.25; H 4.37 8.96 2.20"}}, {"copies": 13, "per_nm²": 11.2, "each_further_copy_eV": {"rev-vdW-DF2": 1.12, "r²SCAN+rVV10": 1.01, "optB88-vdW": 1.16, "RPBE": 1.97, "range": "0.96 eV, 73% of their mean size (0.15 eV without RPBE)", "signs": "agree"}, "mean_of_all_copies_eV": {"rev-vdW-DF2": -0.24, "r²SCAN+rVV10": -0.35, "optB88-vdW": -0.24, "RPBE": 0.4}, "in_rev-vdW-DF2": {"copies_by_their_bonds": {"N to 2 Rh": 12, "N to 1 Rh": 1}, "bonds_to_the_slab_Å": {"N–Rh": "2.01 to 2.11"}, "to_the_nearest_other_copy_Å": "2.68 to 3.06", "mean_bader_charge_e": -0.32, "work_function_eV": 2.54, "largest_move_of_a_slab_atom_Å": 0.25, "the_last_copy_is_bonded": "N to 2 Rh", "the_last_copy's_wavenumbers_cm-1": "294 443 467 594 657 746 1464 3355 3461", "structure_Å": "N 6.82 5.03 1.65; H 6.95 5.55 2.53; H 6.83 4.03 1.89; N 3.79 5.17 1.61; H 3.75 4.21 2.00; H 3.67 5.83 2.39; N 3.97 0.34 1.66; H 4.05 1.33 1.98; H 3.86 -0.23 2.51; N 6.98 10.98 1.61; H 7.05 11.94 1.98; H 7.08 10.33 2.40; N 9.45 8.58 1.63; H 9.45 9.58 1.86; H 9.40 8.04 2.51; N 1.33 7.59 1.63; H 1.37 8.14 2.51; H 1.33 6.59 1.86; N 9.66 5.45 1.61; H 9.68 6.32 2.16; H 9.71 4.67 2.27; N 5.18 2.68 2.18; H 5.74 2.00 2.71; H 5.30 3.57 2.67; N 1.12 10.72 1.62; H 1.07 11.51 2.27; H 1.10 9.86 2.16; N 9.27 2.42 1.63; H 9.29 1.45 1.99; H 9.20 3.06 2.43; N 1.51 2.97 1.62; H 1.51 3.93 1.98; H 1.65 2.32 2.40; N 4.05 8.17 1.63; H 4.13 7.39 2.28; H 4.12 9.03 2.18; N 6.73 7.97 1.63; H 6.66 7.10 2.15; H 6.67 8.74 2.31"}}, {"copies": 14, "per_nm²": 12.0, "each_further_copy_eV": {"rev-vdW-DF2": 1.06, "r²SCAN+rVV10": 1.1, "optB88-vdW": 1.04, "RPBE": 1.68, "range": "0.64 eV, 52% of their mean size (0.06 eV without RPBE)", "signs": "agree"}, "mean_of_all_copies_eV": {"rev-vdW-DF2": -0.14, "r²SCAN+rVV10": -0.25, "optB88-vdW": -0.15, "RPBE": 0.49}, "in_rev-vdW-DF2": {"copies_by_their_bonds": {"N to 2 Rh": 10, "N to 1 Rh": 4}, "bonds_to_the_slab_Å": {"N–Rh": "2.00 to 2.08"}, "to_the_nearest_other_copy_Å": "2.67 to 2.98", "mean_bader_charge_e": -0.3, "work_function_eV": 3.02, "largest_move_of_a_slab_atom_Å": 0.17, "the_last_copy_is_bonded": "N to 2 Rh", "the_last_copy's_wavenumbers_cm-1": "293 500 514 766 832 889 1478 3230 3326", "structure_Å": "N 5.14 7.96 2.12; H 4.14 8.05 2.37; H 5.62 8.72 2.63; N 8.34 8.21 2.12; H 9.33 8.12 2.37; H 7.86 7.45 2.62; N 6.74 2.70 1.57; H 6.77 1.88 2.18; H 6.70 3.51 2.18; N 6.70 5.68 1.61; H 6.38 6.61 1.96; H 6.72 5.05 2.43; N 2.95 2.82 2.12; H 3.95 2.73 2.37; H 2.47 2.06 2.63; N 10.53 2.57 2.12; H 9.53 2.66 2.37; H 11.01 3.33 2.63; N 1.31 0.29 1.61; H 0.99 1.22 1.96; H 1.33 -0.34 2.43; N 9.43 5.39 1.64; H 9.46 4.55 2.22; H 9.40 6.24 2.22; N 1.35 8.09 1.57; H 1.38 7.27 2.18; H 1.31 8.90 2.18; N 4.04 5.39 1.61; H 4.22 6.22 2.19; H 3.87 4.56 2.19; N 1.39 5.10 1.61; H 1.37 5.73 2.43; H 1.70 4.17 1.96; N 4.04 0.00 1.64; H 4.01 0.84 2.22; H 4.07 -0.85 2.22; N 6.78 10.49 1.61; H 7.09 9.56 1.96; H 6.76 11.12 2.43; N 9.43 0.00 1.61; H 9.26 -0.83 2.19; H 9.61 0.83 2.19"}}, {"copies": 16, "per_nm²": 13.8, "each_further_copy_eV": {"rev-vdW-DF2": 1.06, "r²SCAN+rVV10": 1.06, "optB88-vdW": 1.07, "RPBE": 1.81, "range": "0.75 eV, 60% of their mean size (0.01 eV without RPBE)", "signs": "agree"}, "mean_of_all_copies_eV": {"rev-vdW-DF2": 0.01, "r²SCAN+rVV10": -0.08, "optB88-vdW": 0.0, "RPBE": 0.66}, "in_rev-vdW-DF2": {"copies_by_their_bonds": {"N to 1 Rh": 8, "N to 2 Rh": 8}, "bonds_to_the_slab_Å": {"N–Rh": "2.00 to 2.04"}, "to_the_nearest_other_copy_Å": "2.57 to 2.74", "mean_bader_charge_e": -0.28, "work_function_eV": 3.53, "largest_move_of_a_slab_atom_Å": 0.16, "the_last_copy_is_bonded": "N to 2 Rh", "the_last_copy's_wavenumbers_cm-1": "278 504 513 689 792 888 1474 3217 3355", "structure_Å": "N 5.44 0.11 2.09; H 6.39 0.00 2.45; H 4.90 -0.64 2.52; N 10.73 5.28 2.09; H 11.28 6.03 2.52; H 9.79 5.40 2.46; N 5.56 2.78 2.06; H 4.76 3.25 2.50; H 5.49 1.78 2.36; N 10.95 7.99 2.06; H 10.88 9.00 2.35; H 10.15 7.53 2.49; N 5.34 5.50 2.08; H 5.89 4.76 2.52; H 4.40 5.38 2.46; N 10.83 10.67 2.09; H 11.77 10.79 2.46; H 10.28 11.41 2.52; N 5.22 8.18 2.06; H 6.03 8.63 2.49; H 5.29 7.17 2.35; N -0.17 2.60 2.06; H -0.09 3.61 2.36; H 0.63 2.14 2.49; N 2.50 4.05 1.62; H 3.23 4.02 2.34; H 1.57 4.15 2.07; N 8.29 9.44 1.62; H 9.21 9.54 2.07; H 7.56 9.42 2.34; N 2.63 6.80 1.57; H 3.43 6.95 2.19; H 1.74 7.06 2.04; N 8.15 1.41 1.57; H 9.05 1.67 2.04; H 7.35 1.56 2.19; N 2.76 9.37 1.57; H 3.65 9.11 2.04; H 1.96 9.22 2.19; N 8.03 3.98 1.57; H 8.83 3.83 2.19; H 7.13 3.72 2.04; N 2.90 1.34 1.62; H 3.82 1.24 2.07; H 2.17 1.37 2.34; N 7.88 6.73 1.62; H 8.62 6.76 2.34; H 6.96 6.63 2.07"}}], "denser_layers": "With 17 copies PET-MAD's relaxations left no such layer: two copies came within bonding distance (32 starts). DFT didn't try that count. So the last row is where the search ended, and a real layer may saturate before or after it.", "whether_the_methods_agree_on_further_copies": {"margin_eV": 0.05, "on_each_member's_sign": {"agree": 8, "disagree": 0, "too_close_to_tell": 1}, "on_each_pair's_order": {"agree": 32, "disagree": 2, "too_close_to_tell": 2}}, "run_times": ["a search for a fragment's layers with the learned potential PET-MAD (140 atoms): 3,811 s on 16 vCPUs (Intel Xeon).", "anneals by molecular dynamics, and relaxations with a learned potential, and not DFT, 9 runs (83 to 128 atoms): 90 to 126 s each on one shared H100.", "relaxations with a learned potential, and not DFT, 9 runs (83 to 128 atoms): 1 to 3 s each on one shared H100.", "rev-vdW-DF2 relaxation of a slab in our DFT code, 35 runs (80 to 128 atoms): 50 to 485 s each on 16 vCPUs (AMD EPYC, Intel Xeon).", "rev-vdW-DF2 single point on a slab in our DFT code, with a search for lower electronic states, 11 runs (80 to 128 atoms): 26 to 584 s each on 16 vCPUs (AMD EPYC, Intel Xeon).", "r²SCAN+rVV10 single point on a slab in our DFT code, with a search for lower electronic states, 10 runs (80 to 128 atoms): 162 to 641 s each on 16 vCPUs (AMD EPYC, Intel Xeon).", "optB88-vdW single point on a slab in our DFT code, with a search for lower electronic states, 10 runs (80 to 128 atoms): 54 to 109 s each on 16 vCPUs (AMD EPYC, Intel Xeon).", "RPBE single point on a slab in our DFT code, with a search for lower electronic states, 10 runs (80 to 128 atoms): 41 to 101 s each on 16 vCPUs (AMD EPYC, Intel Xeon).", "rev-vdW-DF2 force constants of an adsorbate by finite differences in our DFT code, 9 runs (83 to 128 atoms): 378 to 1,310 s each on 16 vCPUs (AMD EPYC, Intel Xeon)."]}